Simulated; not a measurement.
{"formula": "C8H14ClGaN6S2", "space_group": "P-1", "property": "point defect", "of": {"defect": "Br on Cl's site"}, "method": {"name": "DD-RSH-CAM supercell at one k-point, with the atoms held where r²SCAN+rVV10 left them after a search in PBEsol, and corrected for its size", "program": "VASP 6.6.1, with our DFT code for the band gap and the permittivities, and pydefect 0.10.1 for the correction"}, "notes": ["Charges from +2 to −2 were calculated, in a supercell of 192 atoms whose images lie 13.2 Å apart. There, at one mean-value k-point, away from Γ, VASP relaxed 15 defect structures with PBEsol, and then, with r²SCAN+rVV10, the best at each charge that the defect held. A relaxation stops, often at its first step in the second functional, once it is predicted to gain under 4 meV more in the first or 8 meV in the second, and that gain is counted. One that runs out of steps may have up to 50 meV left. The size correction (after Kumagai and Oba) uses a static permittivity of 3.3 to 5.5 by axis.", "An electron that might trap itself beside it wasn't sought. Only the nearest neighbours are listed, so longer bonds may be left out."], "caution": "The crystal's structure or ground state is in some doubt; see the notes after the results.", "structure": {"cell": {"a": 7.432, "b": 8.3, "c": 12.78, "alpha": 71.93, "beta": 87.4, "gamma": 63.33}, "sites": [["Ga", "2i", 0.0586, 0.1718, 0.1995], ["C", "2i", 0.0292, 0.8267, 0.2345], ["C", "2i", 0.0585, 0.3017, 0.7665], ["C", "2i", 0.2068, 0.7694, 0.3089], ["C", "2i", 0.2396, 0.7585, 0.9803], ["C", "2i", 0.237, 0.1644, 0.5373], ["C", "2i", 0.3285, 0.5693, 0.3809], ["C", "2i", 0.4687, 0.0165, 0.3213], ["C", "2i", 0.4913, 0.7768, 0.0878], ["N", "2i", 0.0433, 1.0002, 0.8347], ["N", "2i", 0.1962, 0.9326, 0.913], ["N", "2i", 0.2557, 0.9044, 0.3017], ["N", "2i", 0.3672, 0.9997, 0.6288], ["N", "2i", 0.3829, 0.6809, 0.0655], ["N", "2i", 0.4246, 0.8716, 0.357], ["H", "2i", 0.0151, 0.561, 0.2983], ["H", "2i", 0.0483, 0.325, 0.8468], ["H", "2i", 0.123, 0.1344, 0.509], ["H", "2i", 0.1629, 0.2917, 0.5626], ["H", "2i", 0.2199, 0.2324, 0.7572], ["H", "2i", 0.2653, 0.5416, 0.4598], ["H", "2i", 0.3238, 0.1934, 0.4693], ["H", "2i", 0.3288, 0.8921, 0.6574], ["H", "2i", 0.3307, 0.4693, 0.3414], ["H", "2i", 0.3847, 0.9179, 0.0907], ["H", "2i", 0.4176, 0.3101, 0.8326], ["H", "2i", 0.4258, 0.5439, 0.1117], ["H", "2i", 0.41, 0.2062, 0.9762], ["H", "2i", 0.4825, 0.543, 0.399], ["S", "2i", 0.1228, 0.6208, 0.97], ["S", "2i", 0.3332, 0.229, 0.2114], ["Cl", "2i", 0.1532, 0.7201, 0.6782]], "relaxed_in": "r²SCAN+rVV10", "starting_structure": "a measured one from the Crystallography Open Database"}, "values": {"host_band_gap_eV": 3.53, "stable_charges": [0], "transition_levels": []}, "ground_state": {"method": "r²SCAN+rVV10", "program": "our DFT code", "energy_above_hull_meV_per_atom": 221, "magnetic_order": "none"}, "notes_on_the_results": {"notes": ["VASP then ran DD-RSH-CAM on one of the defect's structures and on the perfect cell, with the atoms held. Those are the states that were stable in r²SCAN or might become so, and the hybrid hasn't tested any other charge. The valence-band top is the perfect cell's highest level, moved by r²SCAN's step from its k-point to the true top, and the gap of 3.5 eV is DD-RSH-CAM's by our DFT code. DD-RSH-CAM's share of exact exchange falls from 100% at short range to 29% at long range, which is the inverse of the crystal's electronic permittivity, and is half way between at 0.4 Å.", "The defect is neutral at every Fermi level, with no level found in the gap. No positive state was found to be stable in the gap. No negative state was found to be stable in the gap.", "Counting from the valence-band top, the study from r²SCAN+rVV10's energies, in HSE06's gap of 2.3 eV, has no level in the gap.", "At a charge of 0, it has 2 H at 2.34 to 2.82 Å and 1 Ga at 2.42 Å, where Cl had 1 Ga at 2.26 Å and 2 H at 2.28 to 2.80 Å.", "The remaining notes are on the crystal's structure and ground state.", "Its volume ends 5% smaller than in the measured structure from which it began. The calculation leaves out thermal and zero-point expansion.", "In our tests on crystals of molecules, so narrow a gap in r²SCAN+rVV10 was typically 25 to 40% narrower than HSE06's, which may itself be too narrow."], "on_the_method": {"known_error": "This sort of defect wasn't checked systematically, but donors' levels deeper than 0.1 eV were 0.4 eV from measured ones on average, and anion vacancies' 0.2 eV."}}, "run_times": {"this_property": ["Our DFT code, r²SCAN DFPT permittivity and Born charges with their ground state (64 atoms, 24 k-points, further k-points of its own for the field's response): 82 s on 16 vCPUs (Intel Xeon).", "Our DFT code, RPA@r²SCAN dielectric matrix at one q-point with its ground state (64 atoms, 2 k-points, 2,777 empty bands, 100 eV screening cutoff): 5.2 min on 16 vCPUs (Intel Xeon).", "Our DFT code, DD-RSH-CAM single point (64 atoms, 18 k-points): 5.0 min on 32 vCPUs (Intel Xeon).", "Our DFT code, DD-RSH-CAM's screened stand-in single point with band energies (64 atoms, 18 k-points, bands at 3 k-points): 7.3 min on 32 vCPUs (Intel Xeon).", "Our DFT code, r²SCAN single point, 2 runs (64 atoms): 10 s (18 k-points) and 33 s (75 k-points) on 16 vCPUs (Intel Xeon).", "Our DFT code, r²SCAN single point with band energies, 3 runs (64 atoms): from 30 s (18 k-points, bands at 38 k-points) to 63 s (18 k-points, bands at 95 k-points) on 16 vCPUs (Intel Xeon), summing to 2.2 min.", "Our DFT code, HSE06 single point with band energies (64 atoms, 18 k-points, bands at 2 k-points): 6.1 min on 32 vCPUs (Intel Xeon).", "Our DFT code, r²SCAN DFPT Γ-point phonons, permittivity and Born charges with their ground state (64 atoms, 24 k-points, further k-points of its own for the field's response): 3.7 min on 16 vCPUs (AMD EPYC).", "pydefect, finite-size charge corrections, 12 runs: 2 to 3 s each on 4 vCPUs (AMD EPYC), summing to 29 s.", "Its runs, timed or not, include those on the perfect crystal, and the semilocal search for the defect's structures."]}}